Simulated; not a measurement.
{"formula": "Ba3V2O8", "space_group": "R-3m", "property": "surface energy and band edges", "of": {"face": "(1 0 -1 1)", "termination": "half a plane of Ba, with Ba at 1.00 Å and O at 1.19 Å beneath it as cut"}, "method": {"name": "r²SCAN on a slab, with HSE06 for the band edges that are marked so", "program": "dft", "known_error": "In our tests on ten faces, ionisation energies were on average 0.4 eV off in HSE06 and 0.8 in r²SCAN, and up to 1.1 and 1.7 too low (MgO), and seven faces' affinities 0.3 and 0.4 eV off on average, and up to 0.9 and 1.2; the surface energy is untested."}, "notes": ["The band edges are the crystal's own, and leave out the face's states in the gap.", "The cut leaves half of one plane on each side, and a face that ends in a whole plane can have very different values.", "The cut breaks 28.4 Ba–O (2.76 to 3.34 Å) bonds per nm², for the two new faces together.", "The slab is bare and stoichiometric. A learned potential (PET-OMat) chose its cut and starting positions, from which r²SCAN relaxed it, with its middle held. A reconstruction may have been missed.", "The remaining notes are on the crystal's structure and ground state.", "In our tests on thirteen oxides of pentavalent V, the gap in r²SCAN was from 13% narrower than the measured one to 30% wider, and more often wider."], "values": {"surface_energy_J_per_m2": 0.66, "ionisation_energy_eV": 4.87, "electron_affinity_eV": 0.68, "ionisation_energy_hse06_eV": 5.58, "electron_affinity_hse06_eV": 0.19, "filled_surface_states_above_valence_top_eV": 0.25, "tensile_surface_stress_averaged_over_directions_N_per_m": 0.5, "outer_atoms_move_out_from_slab_middle_A": {"Ba": -0.51}}, "structure": {"cell": {"a": 5.79, "c": 21.345}, "sites": [["Ba", "3a", 0, 0, 0], ["Ba", "6c", 0, 0, 0.2051], ["V", "6c", 0, 0, 0.4072], ["O", "6c", 0, 0, 0.3277], ["O", "18h", 0.161, 0.839, 0.5657]], "relaxed_in": "r²SCAN", "starting_structure": "a measured one from the Crystallography Open Database", "slab": {"atoms": 130, "thickness_A": 24.4, "surface_cell": {"a": 7.86, "b": 11.35, "gamma": 108.5}}}, "ground_state": {"method": "r²SCAN", "program": "dft", "energy_above_hull_meV_per_atom": 0, "magnetic_order": "none"}, "run_times": {"this_property": ["The learned potential PET-OMat, first guess at the structure, which DFT may not use (13 atoms): 12 s on 4 vCPUs (Intel Xeon).", "The learned potential PET-OMat, screening and relaxations of candidate slabs, 3 runs (at most 128 atoms): from 2.5 min (1 face) to 8.9 min (14 faces) on 16 vCPUs (Intel Xeon), summing to 15 min.", "r²SCAN relaxation in a fixed cell (26 atoms, 9 k-points, cell with vacuum, 3 steps): 56 s on 4 vCPUs (Intel Xeon).", "r²SCAN relaxation in a fixed cell, 5 runs (cell with vacuum): from 21 s (39 atoms, 9 k-points, 3 steps) to 11 min (130 atoms, 6 k-points, 6 steps) on 16 vCPUs, summing to 35 min.", "r²SCAN single point, 6 runs: from 4 s (13 atoms, 4×4×4 k-mesh) to 29 s (39 atoms, 16 k-points, cell with vacuum) on 4 vCPUs (AMD EPYC), summing to 87 s.", "r²SCAN single point, 6 runs (cell with vacuum): from 13 s (39 atoms, 6 k-points) to 2.3 min (65 atoms, 12 k-points) on 16 vCPUs (AMD EPYC), summing to 8.2 min.", "r²SCAN single point with band energies, 3 runs (cell with vacuum): from 30 s (39 atoms, 16 k-points, bands at 12 k-points) to 16 min (130 atoms, 6 k-points, bands at 17 k-points) on 16 vCPUs (AMD EPYC), summing to 21 min.", "r²SCAN single point with band energies, 2 runs (13 atoms, bands at 1 k-point): 8 s (25 k-points) and 8 s (36 k-points) on 4 vCPUs (AMD EPYC).", "HSE06 single point with band energies (13 atoms, 25 k-points, bands at 3 k-points): 45 s on 16 vCPUs (AMD EPYC).", "HSE06 single point, 2 runs (cell with vacuum): 54 s (26 atoms, 9 k-points) and 5.9 min (39 atoms, 6 k-points) on 16 vCPUs (AMD EPYC).", "HSE06 single point (78 atoms, 4 k-points, cell with vacuum): 20 min on 32 vCPUs (AMD EPYC).", "Together these used 34 vCPU-hours.", "These runs were for 3 cuts of its faces together."]}}